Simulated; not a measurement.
{"formula": "AuBiAs", "space_group": "P3m1", "property": "orbital make-up of the electronic states", "method": {"name": "r²SCAN, with Löwdin's projections of the states", "program": "our DFT code", "known_error": "In our tests on 61 crystals, our DFT code and VASP agreed within 0.05 eV on a centre and 1 point on a share nine times in ten, but another choice of orbitals often changes a share by 10 to 60% of itself, and typically moves a centre by 0.1 eV, or by 0.3 for an early metal's d and 0.7 for a metal's p."}, "notes": ["Our DFT code projects the states on free atoms' orbitals, made orthogonal by Löwdin's method, and our own script averages over energy, so counts and shares are approximate.", "A shell's centre is the mean energy of the middle 80% of its filled states, over all its element's atoms, and its marks are the means around their 10% and 90% points. Its count includes its share of the bonds, so a formally empty shell has one too.", "Energies are from the Fermi level, and states are counted down to −12 eV, or −17 for Bi 6s, Bi 6p, As 4s and As 4p. A shell may have gaps between its marks, so its centre is a mean and needn't be a level. Weight in a distant band can pull a mark far out, and the centre too.", "Densities of states are of both spins, and are converged to about 5%, except beside narrow peaks and in dips. Those at the Fermi level are averaged over about 0.1 eV, so beside a steep edge they take in its tail.", "The rest of the states lies in shells that aren't named, such as most elements' outer s, or in no orbital, as between the atoms. Most metals' empty p shells aren't projected on, so their neighbours' counts and shares take in part of that weight.", "These states are calculated without spin–orbit coupling, which would split Au 5d and Bi 6p."], "values": {"filled_shells": {"Au 5d": {"electrons_per_atom": 9.5, "centre_eV": -4.91, "lower_mark_eV": -5.9, "upper_mark_eV": -3.4}, "Bi 6s": {"electrons_per_atom": 1.9, "centre_eV": -10.86, "lower_mark_eV": -12.6, "upper_mark_eV": -5.1}, "Bi 6p": {"electrons_per_atom": 2.9, "centre_eV": -3.18, "lower_mark_eV": -7.4, "upper_mark_eV": -0.5}, "As 4s": {"electrons_per_atom": 1.8, "centre_eV": -10.63, "lower_mark_eV": -12.5, "upper_mark_eV": -4.1}, "As 4p": {"electrons_per_atom": 3.6, "centre_eV": -3.02, "lower_mark_eV": -6.5, "upper_mark_eV": -0.5}}, "states_at_the_fermi_level_per_eV_per_atom": 0.48, "mean_states_per_eV_per_atom_in_ranges_from_the_fermi_level": {"−1.5 to 0 eV": 0.55, "−0.3 to 0 eV": 0.56, "0 to 0.3 eV": 0.42, "0 to 1.5 eV": 0.41}, "shares_at_the_fermi_level_percent": {"As 4p": 48, "Bi 6p": 32, "Au 5d": 8, "As 4s": 3, "Bi 6s": 2, "the rest": 7}, "states_at_the_fermi_level_per_eV_per_atom_of_its_element": {"Au 5d": 0.12, "Bi 6s": 0.034, "Bi 6p": 0.46, "As 4s": 0.037, "As 4p": 0.69}}, "structure": {"cell": {"a": 4.092, "c": 4.873}, "sites": [["Au", "1a", 0, 0, 0], ["Bi", "1b", "1/3", "2/3", 0.3413], ["As", "1c", "2/3", "1/3", 0.7572]], "relaxed_in": "r²SCAN", "starting_structure": "a calculated one from the Alexandria database"}, "ground_state": {"method": "r²SCAN", "program": "our DFT code", "energy_above_hull_meV_per_atom": 84, "magnetic_order": "none"}, "notes_on_the_results": {"notes": ["Within 1.5 eV of the Fermi level the density of states, per eV and atom and averaged over about 0.1 eV, is highest (0.58) at −0.30 eV. Within 1.5 eV of the Fermi level it is lowest (0.30) at +0.75 eV."]}, "run_times": {"this_property": ["Our DFT code, r²SCAN single point with density of states (3 atoms, 700 k-points, 5,054-point k-mesh for the density of states): 27 s on 4 vCPUs (AMD EPYC)."]}}